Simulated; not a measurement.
{"formula": "CaRhIrGa2", "space_group": "I-4m2", "property": "Mössbauer parameters", "of": {"nucleus": "193Ir"}, "method": {"name": "r²SCAN", "program": "dft", "known_error": "These runs use's own PAW data, which differ from the ground state's."}, "notes": ["Spin–orbit coupling is left out, which can move the gradients at and beside Ir. In our tests it moved some heavy elements' by next to nothing, and Bi's in Bi₂Se₃ by over half."], "values": {"sites": {"Ir": {"isomer_shift_mm_per_s": -0.17, "quadrupole_splitting_mm_per_s": 3.55, "Vzz_1e21_V_per_m2": 23.0, "asymmetry": 0, "Vzz_axis": "along c"}}}, "structure": {"cell": {"a": 4.283, "c": 9.885}, "sites": [["Ca", "2a", 0, 0, 0], ["Rh", "2c", 0, 0.5, 0.25], ["Ir", "2d", 0, 0.5, 0.75], ["Ga", "4e", 0, 0, 0.3696]], "relaxed_in": "r²SCAN", "starting_structure": "a calculated one from the Alexandria database"}, "ground_state": {"method": "r²SCAN", "program": "dft", "energy_above_hull_meV_per_atom": 0, "magnetic_order": "none"}, "notes_on_the_results": {"notes": ["The parameters are for atoms at rest. Velocities are for the γ ray of 73 keV. The splitting has the sign of eQVzz, for the ground level's tabulated quadrupole moment Q of +751 mb (Stone, IAEA, INDC(NDS)-0833, 2021).", "By Löwdin's projections in the DFT code, Ir's d orbitals hold 8.16 electrons, and dxy + dx²−y² − (dxz + dyz)/2 − dz² is −0.17, with z along the axis of Vzz. These counts move charge from anions to cations, so they compare only between sites with like neighbours, and to about 0.03 electron. A positive imbalance makes Vzz more positive, but uneven p orbitals, which aren't counted, often outweigh it.", "The isomer shift is against Ir metal, from the density at the nucleus by a straight line that is fitted to the measured shifts of 7 sites. So few sites make the known error itself unsure, and five of them are complex ions, which we calculated in salts of our own choice."]}, "run_times": {"this_property": ["r²SCAN single point with electric field gradients (5 atoms, 4,500 k-points): 73 s on 4 vCPUs (Intel Xeon).", "r²SCAN single point with electric field gradients on a coarser k-mesh as a check (5 atoms, 2,025 k-points): 32 s on 4 vCPUs (Intel Xeon).", "r²SCAN single point (5 atoms, 972 k-points): 16 s on 4 vCPUs (AMD EPYC).", "Together these used 8.1 vCPU-minutes."]}}